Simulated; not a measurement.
{"film": "hydrogenated amorphous silicon nitride (SiN:H) with 20% H", "guest": "Cr", "method": "Plane-wave PAW DFT in our DFT code, at Γ, in fixed periodic cells with one added atom of the guest. Many starts were proposed by a learned potential, and r²SCAN found every structure here, with a cutoff of 330 eV, coarse grids and a held total spin. Energies are single points at those structures, with a free spin and the program's search for lower electronic states, in r²SCAN, r²SCAN+rVV10 and PBEsol at 570 eV, and in HSE06 and DD-PBE0 at 510 eV. (The cutoffs are smooth, and the program's warnings quote their upper ends, 10% higher.) Another method may prefer another site, spin or path than r²SCAN's. DD-PBE0 is PBE0 with 1/ε∞ of exact exchange, here 0.28. A full shell with a wide gap was tested for a magnetic state only in r²SCAN. There is no spin–orbit coupling, and no thermal or zero-point term. A cell's highest filled and lowest empty Kohn–Sham levels are given where they lie at the guest, shifted for its images, which can put them outside the gap.", "cells": "The film is modelled by 5 periodic cells, with no surface, which were chosen from 12 for a low energy and a wide gap. Each was built from chosen groups, with no dangling bond, by Wooten, Winer and Weaire's bond switching on our own rough springs, at a chosen 2.5 g/cm³, so its chemistry is assumed, and a deposited film has more defects. The learned potential PET-MAD-S 1.6 then relaxed each, with or without a brief anneal, and kept whichever of 40 or more local disturbances lowered it, and r²SCAN+rVV10 relaxed it to zero stress. This record uses 4 of them. Once relaxed, the fourth has one twofold N.", "check_against_measurements": "We found no measured energy of solution or charge level to check these against. Ten ions' bonds in silica, two silicate glasses and As₂Se₃ were a mean of 3.7% from those in X-ray absorption, and mostly too long, which missed our mark of 3%. The measured ions have compensating charges nearby, which these lack, and six are in a glass of another composition.", "known_errors": "Cells scatter by a median 0.14 eV, and in 10 trials another seed's first search moved the stablest energy by a mean of 0.15 eV (each about 6% of a typical one), and at worst by 0.65 eV. In cells four times as large, 9 energies at charge +1 moved by a mean of 0.02 eV (about 1%), 16 at +2 by 0.10 eV (2%), and 10 at higher charges by 0.25 eV (5%), and at worst by 0.53 eV. About a tenth of charged sites have a potential that is centred away from the guest, and can be further off. VASP's r²SCAN, at the same structures, differed from 21 energies of solution by a mean of 0.04 eV (1.5%). A search twice as hard found a site over 0.1 eV lower for 16 of 81 charges, and ended that much higher for 3. Real films have rarer and deeper sites, and other defects, than a few small cells do, and their density may differ.", "film_alone": {"atoms_in_a_cell": {"Si": 44, "N": 62, "H": 26}, "density_g_per_cm3": 2.55, "r²SCAN_permittivity_at_Γ_as_a_median_of_three_cells": {"static": 6.71, "optical": 3.53}, "gap_at_Γ_eV": {"r²SCAN": 4.3, "r²SCAN+rVV10": 4.19, "PBEsol": 3.71, "HSE06": 5.17, "DD-PBE0": 6.19}, "flaws_summed_over_these_cells": {"N with 4 bonds": 1, "N with 2 bonds": 1}}, "definitions": "An energy of solution is that of moving one atom from its own crystal (antiferromagnetic bcc Cr, relaxed in each semilocal method on a dense mesh), or from the vacuum, to the lowest site found in a cell. Any electrons go to or from the middle of that method's gap. A real contact sets another Fermi level, and each eV higher adds the charge × 1 eV, so a negative energy needn't mean that the metal dissolves. A charge is the whole cell's, and needn't be the guest's oxidation state. Its images are corrected by Kumagai and Oba's scheme. Charges from 0 to +4 were tried. A learned potential relaxed over 100 starts in a cell, in its voids and its bonds, and at each charge r²SCAN relaxed the lowest few and some others. In cell 1 r²SCAN also started from low sites found there for V. In cell 4 r²SCAN also started from low sites found there for V. The guest replaces no atom, so a slow reaction with the film could end lower. A charge has values only if r²SCAN leaves no loose electron, hole or spin in the film in at least half of the cells, though the film's own bonds may take up or give a pair of electrons. A level under 0 or over the gap lies in a band. Two of the film's atoms count as bonded up to 0.33 Å over their covalent radii's sum, unless both are Si, Ge, B or P and they share two or more N, O or C neighbours. A bond is listed as broken or made only if their distance also changes by over 0.5 Å, and a metal's contacts with metals, Si or Ge aren't listed.", "stablest_charge_at_mid-gap": {"r²SCAN": "0", "r²SCAN+rVV10": "0", "PBEsol": "0", "HSE06": "0", "DD-PBE0": "0"}, "its_mean_energy_of_solution_eV": {"from_its_crystal": {"r²SCAN": 0.16, "r²SCAN+rVV10": 0.08, "PBEsol": 1.1}, "from_the_free_atom": {"r²SCAN": -3.33, "r²SCAN+rVV10": -3.67, "PBEsol": -3.65, "HSE06": -2.93, "DD-PBE0": -2.95}}, "references'_moments_μB": {"the_free_atom": 6.0, "an_atom_of_its_crystal": {"r²SCAN": 2.4, "r²SCAN+rVV10": 2.4, "PBEsol": 0.0}}, "mean_charge_levels_over_the_valence_edge_eV": {"r²SCAN": {"+3/+2": -0.21, "+2/+1": 1.26, "+1/0": 1.32}, "r²SCAN+rVV10": {"+3/+2": -0.21, "+2/+1": 1.25, "+1/0": 1.31}, "PBEsol": {"+3/+2": -0.1, "+2/+1": 0.9, "+1/0": 1.31}, "HSE06": {"+3/+2": 0.07, "+2/0": 1.99}, "DD-PBE0": {"+3/+2": 0.54, "+2/0": 2.54}}, "methods_agree_on": {"the_stablest_charge": true, "the_sign_from_its_crystal": true, "the_sign_from_the_free_atom": true}, "by_charge": {"0": {"mean_from_its_crystal_eV": {"r²SCAN": 0.16, "r²SCAN+rVV10": 0.08, "PBEsol": 1.1}, "mean_from_the_free_atom_eV": {"r²SCAN": -3.33, "r²SCAN+rVV10": -3.67, "PBEsol": -3.65, "HSE06": -2.93, "DD-PBE0": -2.95}, "r²SCAN_lowest_sites": {"cell 1": {"from_its_crystal_eV": 0.47, "film's_bonds_changed": {"broken": {"Si–N": 1, "N–H": 2}, "made": {"Si–H": 1, "N–H": 1}}, "neighbours_Å": "N 2.00, N 2.30, N 2.40, N 2.50, N 2.60", "guest's_Bader_charge_e": 1.34, "cell's_moment_μB": 4.0, "guest's_Hirshfeld_moment_μB": 3.72, "highest_filled_level": {"over_the_film's_valence_edge_eV": 0.66, "share_on_the_guest": 0.65}, "lowest_empty_level": {"over_the_film's_valence_edge_eV": 2.54, "share_on_the_guest": 0.7}, "atoms_within_3.6_Å_of_the_guest_xyz": "N -1.83 0.80 -0.12; N -0.03 -2.04 1.06; N 2.06 -1.18 -0.39; N 0.08 2.25 -1.08; N 0.25 1.88 1.77; H 2.10 -1.09 -1.40; Si 1.01 2.66 0.39; Si 1.16 -2.63 -0.10; Si -1.62 2.41 -0.54; N 2.43 1.75 0.00; Si 0.13 -1.50 2.74; H -1.29 -1.35 -2.52; H 0.37 -2.86 -1.32; N -1.29 -0.47 2.89; N 1.50 -0.51 2.98; H 2.31 0.87 -2.49; Si -3.49 0.52 0.00; Si 1.24 1.20 3.08"}, "cell 2": {"from_its_crystal_eV": 0.95, "film's_bonds_changed": {"broken": {"N–H": 1}, "made": {"Si–H": 1}}, "neighbours_Å": "H 1.75, N 2.02, N 2.03, N 2.16", "guest's_Bader_charge_e": 1.26, "cell's_moment_μB": 4.0, "guest's_Hirshfeld_moment_μB": 3.62, "highest_filled_level": {"over_the_film's_valence_edge_eV": 1.15, "share_on_the_guest": 0.76}, "lowest_empty_level": {"over_the_film's_valence_edge_eV": 4.22, "share_on_the_guest": 0.57}, "atoms_within_3.6_Å_of_the_guest_xyz": "H -0.26 0.22 1.72; N 0.61 0.53 -1.85; N 0.01 2.02 0.20; N 1.28 -1.71 -0.33; H 2.02 -1.11 -0.71; Si 0.71 1.62 1.92; Si 0.71 2.17 -1.50; Si 0.50 -2.63 -1.65; Si 0.12 -0.19 -3.26; N 1.78 0.49 2.76; N -3.17 -1.18 0.57; Si 2.06 -2.58 1.05; N -0.44 -1.81 -2.93; Si -1.18 3.29 0.31; N -3.12 0.18 -1.62; N -3.07 1.39 1.02; H -0.30 2.18 2.84"}, "cell 3": {"from_its_crystal_eV": -0.31, "film's_bonds_changed": {"broken": {"Si–N": 2, "Si–H": 1, "N–H": 2}, "made": {"Si–N": 2, "Si–H": 2, "N–H": 1}}, "neighbours_Å": "N 1.93, N 2.03, H 2.19, N 2.28, N 2.29", "guest's_Bader_charge_e": 1.29, "cell's_moment_μB": 4.0, "guest's_Hirshfeld_moment_μB": 3.57, "highest_filled_level": {"over_the_film's_valence_edge_eV": 1.16, "share_on_the_guest": 0.61}, "lowest_empty_level": {"over_the_film's_valence_edge_eV": 3.57, "share_on_the_guest": 0.6}, "atoms_within_3.6_Å_of_the_guest_xyz": "N -0.87 -1.69 0.33; N -0.56 0.43 1.90; H 1.92 -0.72 0.77; N 0.97 -1.35 -1.56; N 0.07 2.29 -0.03; H 0.31 0.34 2.42; Si -0.94 2.04 1.41; Si -0.38 -2.44 -1.05; Si 2.26 -1.62 -0.38; H 0.97 2.72 0.20; N 2.21 0.96 -2.07; Si 1.28 -0.27 -2.92; Si -1.78 -2.40 1.54; N -2.55 1.98 0.95; N -1.89 2.13 -1.95; Si -0.53 3.07 -1.54; Si -1.82 -0.10 3.08"}, "cell 4": {"from_its_crystal_eV": -0.47, "film's_bonds_changed": {"broken": {"Si–N": 3, "Si–H": 1}, "made": {"Si–N": 2, "Si–H": 1}}, "neighbours_Å": "N 2.01, N 2.19, N 2.31, Si 2.53, N 2.58", "guest's_Bader_charge_e": 1.12, "cell's_moment_μB": 4.0, "guest's_Hirshfeld_moment_μB": 3.65, "highest_filled_level": {"over_the_film's_valence_edge_eV": 1.73, "share_on_the_guest": 0.61}, "lowest_empty_level": {"over_the_film's_valence_edge_eV": 3.71, "share_on_the_guest": 0.53}, "atoms_within_3.6_Å_of_the_guest_xyz": "N 1.25 1.57 0.10; N 0.31 0.42 2.13; N -1.76 -1.26 0.82; H -0.83 0.91 -2.18; Si 1.60 -0.82 -1.78; N 0.57 -2.25 1.12; H -2.48 -1.15 0.11; Si 1.73 1.40 1.69; Si 0.62 -1.24 2.49; Si -0.98 -2.79 0.61; H 1.35 -2.88 1.01; Si 1.22 3.10 -0.45; N 3.12 -0.03 -1.38; Si -0.95 1.18 3.11; N -1.19 -3.15 -1.10; Si -0.56 2.27 -2.71"}}}, "+1": {"mean_from_its_crystal_eV": {"r²SCAN": 0.99, "r²SCAN+rVV10": 0.86, "PBEsol": 1.64}, "mean_from_the_free_atom_eV": {"r²SCAN": -2.5, "r²SCAN+rVV10": -2.89, "PBEsol": -3.1, "HSE06": -2.06, "DD-PBE0": -2.05}, "r²SCAN_lowest_sites": {"cell 1": {"from_its_crystal_eV": 1.61, "charge_correction_in_that_eV": 0.24, "film's_bonds_changed": {"broken": {"N–H": 1}}, "neighbours_Å": "H 1.58, N 2.00, N 2.02, N 2.14, N 2.52, N 2.59", "guest's_Bader_charge_e": 1.49, "cell's_moment_μB": 3.0, "guest's_Hirshfeld_moment_μB": 2.83, "highest_filled_level": {"over_the_film's_valence_edge_eV": -0.31, "share_on_the_guest": 0.39}, "lowest_empty_level": {"over_the_film's_valence_edge_eV": 2.45, "share_on_the_guest": 0.63}, "atoms_within_3.6_Å_of_the_guest_xyz": "H 0.76 -0.39 1.33; N -0.13 -1.86 -0.71; N -1.70 -0.18 1.08; N 1.95 0.52 -0.72; H 2.44 0.43 0.18; N -0.72 2.20 1.01; H -2.25 -0.97 0.73; N -1.13 0.06 -2.33; Si -2.25 1.47 0.68; Si -0.30 -1.49 -2.35; Si -1.30 -0.55 2.84; Si 2.52 -1.00 -1.70; Si 0.97 -3.11 -0.37; H 1.46 -1.32 2.65; Si 2.08 2.20 -1.40; N -2.65 1.79 -0.99; Si -0.18 1.18 -3.27; N 1.32 -1.26 -3.02; Si -0.22 2.23 2.77; N 2.51 -2.44 -0.75"}, "cell 2": {"from_its_crystal_eV": 1.44, "charge_correction_in_that_eV": 0.26, "film's_bonds_changed": {"broken": {"N–H": 1}}, "neighbours_Å": "H 1.56, N 1.95, N 2.05, N 2.08, N 2.27", "guest's_Bader_charge_e": 1.48, "cell's_moment_μB": 3.0, "guest's_Hirshfeld_moment_μB": 2.81, "highest_filled_level": {"over_the_film's_valence_edge_eV": -0.02, "share_on_the_guest": 0.62}, "lowest_empty_level": {"over_the_film's_valence_edge_eV": 2.64, "share_on_the_guest": 0.52}, "atoms_within_3.6_Å_of_the_guest_xyz": "H -1.36 -0.69 0.35; N 0.08 0.57 -1.86; N 0.93 -1.75 -0.50; N -0.45 2.01 0.25; N 1.08 0.36 1.97; H 1.76 -1.36 -0.95; H 1.98 0.54 1.46; Si 0.35 1.98 1.84; Si 0.20 2.23 -1.56; Si 0.01 -2.65 -1.76; Si 1.60 -2.63 0.95; Si -0.40 -0.15 -3.31; N 0.71 -2.35 2.41; N 3.15 1.58 0.58"}, "cell 3": {"from_its_crystal_eV": 0.91, "charge_correction_in_that_eV": 0.3, "film's_bonds_changed": {"broken": {"Si–N": 2, "Si–H": 1, "N–H": 2}, "made": {"Si–N": 2, "Si–H": 2, "N–H": 1}}, "neighbours_Å": "N 1.82, H 1.85, N 1.99, N 2.21, N 2.36", "guest's_Bader_charge_e": 1.54, "cell's_moment_μB": 3.0, "guest's_Hirshfeld_moment_μB": 2.89, "lowest_empty_level": {"over_the_film's_valence_edge_eV": 0.54, "share_on_the_guest": 0.55}, "atoms_within_3.6_Å_of_the_guest_xyz": "N -1.05 -1.48 0.18; H 1.72 -0.42 0.55; N -0.64 0.56 1.80; N 0.80 -1.19 -1.68; N -0.06 2.35 -0.19; H 0.20 0.57 2.39; Si 2.14 -1.47 -0.56; Si -0.54 -2.30 -1.22; Si -1.07 2.17 1.27; H 0.87 2.73 0.03; N 2.06 1.11 -2.20; Si 1.13 -0.10 -3.07; Si -1.96 -2.26 1.43; H 1.93 -2.83 -0.12; N -2.67 2.09 0.79; Si -1.96 0.04 2.96"}, "cell 4": {"from_its_crystal_eV": -0.01, "charge_correction_in_that_eV": 0.26, "film's_bonds_changed": {"broken": {"Si–N": 3, "Si–H": 1}, "made": {"Si–N": 2, "Si–H": 1}}, "neighbours_Å": "N 2.00, N 2.14, H 2.20, N 2.23, N 2.25, Si 2.58", "guest's_Bader_charge_e": 1.33, "cell's_moment_μB": 3.0, "guest's_Hirshfeld_moment_μB": 2.98, "highest_filled_level": {"over_the_film's_valence_edge_eV": 0.22, "share_on_the_guest": 0.42}, "lowest_empty_level": {"over_the_film's_valence_edge_eV": 1.59, "share_on_the_guest": 0.65}, "atoms_within_3.6_Å_of_the_guest_xyz": "N 1.23 1.57 0.08; N 0.54 -1.84 0.95; H -0.64 0.89 -1.91; N -1.78 -1.12 0.74; N 0.29 0.57 2.16; Si 1.68 -0.79 -1.80; H 1.46 -2.20 0.70; H -2.55 -1.04 0.08; Si 0.62 -1.06 2.51; Si 1.73 1.48 1.70; Si -0.96 -2.65 0.55; Si 1.24 3.13 -0.45; N 3.14 0.03 -1.38; N -1.15 -3.05 -1.14; Si -0.54 2.25 -2.60; Si -0.97 1.30 3.16; N 1.88 -2.60 -1.60"}}}, "+2": {"mean_from_its_crystal_eV": {"r²SCAN": 1.88, "r²SCAN+rVV10": 1.71, "PBEsol": 2.6}, "mean_from_the_free_atom_eV": {"r²SCAN": -1.61, "r²SCAN+rVV10": -2.04, "PBEsol": -2.14, "HSE06": -1.75, "DD-PBE0": -1.83}, "r²SCAN_lowest_sites": {"cell 1": {"from_its_crystal_eV": 2.42, "charge_correction_in_that_eV": 1.03, "film's_bonds_changed": "none", "neighbours_Å": "N 2.03, N 2.12, N 2.19, N 2.36", "guest's_Bader_charge_e": 1.34, "cell's_moment_μB": 4.0, "guest's_Hirshfeld_moment_μB": 3.7, "lowest_empty_level": {"over_the_film's_valence_edge_eV": 1.54, "share_on_the_guest": 0.67}, "atoms_within_3.6_Å_of_the_guest_xyz": "N -1.75 -0.30 1.00; N 1.92 0.40 -0.82; N -0.23 -2.01 -0.83; N -0.77 2.05 0.87; H 2.51 0.35 0.02; H -1.15 -2.27 -0.48; H -2.36 -1.05 0.70; Si -2.33 1.35 0.55; N -1.26 -0.10 -2.56; Si -0.40 -1.58 -2.55; H 1.35 -1.40 2.48; Si -1.42 -0.66 2.77; Si 2.46 -1.10 -1.84; Si 2.01 2.08 -1.54; N -2.72 1.64 -1.12; Si -0.30 2.12 2.65; N -0.35 0.55 3.41; Si 0.92 -3.32 -0.51; Si -0.30 3.55 0.04; Si -0.28 1.07 -3.43"}, "cell 2": {"from_its_crystal_eV": 2.44, "charge_correction_in_that_eV": 1.02, "film's_bonds_changed": "none", "neighbours_Å": "N 2.07, N 2.08, N 2.09, N 2.21", "guest's_Bader_charge_e": 1.34, "cell's_moment_μB": 4.0, "guest's_Hirshfeld_moment_μB": 3.68, "highest_filled_level": {"over_the_film's_valence_edge_eV": -0.75, "share_on_the_guest": 0.75}, "lowest_empty_level": {"over_the_film's_valence_edge_eV": 2.23, "share_on_the_guest": 0.66}, "atoms_within_3.6_Å_of_the_guest_xyz": "N 0.95 -1.72 -0.64; N -0.27 0.64 -1.96; N -0.44 2.04 0.16; N 1.11 0.39 1.87; H -1.30 0.68 -1.81; H 1.77 -1.30 -1.07; H 2.00 0.57 1.35; Si 0.39 2.02 1.74; Si 0.18 2.33 -1.64; Si 1.65 -2.61 0.80; Si 0.07 -2.65 -1.92; N 0.77 -2.33 2.26; Si 1.50 -0.93 3.07; Si -0.39 -0.17 -3.53; N 3.19 1.58 0.46"}, "cell 3": {"from_its_crystal_eV": 1.5, "charge_correction_in_that_eV": 0.61, "film's_bonds_changed": {"broken": {"Si–N": 4}, "made": {"Si–N": 4}}, "neighbours_Å": "N 1.98, N 2.06, N 2.41, N 2.62", "guest's_Bader_charge_e": 1.32, "cell's_moment_μB": 4.0, "guest's_Hirshfeld_moment_μB": 3.63, "highest_filled_level": {"over_the_film's_valence_edge_eV": 0.13, "share_on_the_guest": 0.68}, "lowest_empty_level": {"over_the_film's_valence_edge_eV": 2.25, "share_on_the_guest": 0.64}, "atoms_within_3.6_Å_of_the_guest_xyz": "N -1.43 1.08 -0.83; N 1.40 1.50 -0.14; N 1.42 -1.87 0.52; N -2.31 -1.20 0.33; H -1.20 -0.05 -2.46; N 1.55 0.24 2.33; Si -2.80 0.43 -0.10; Si 2.49 0.96 1.01; N -0.58 -2.45 -1.35; Si 0.17 -3.06 0.12; H -0.92 2.63 1.36; Si 2.71 -1.52 -0.67; Si 1.89 -1.43 2.26; Si -1.19 2.39 -1.90; Si 0.23 -1.78 -2.78; N 1.95 -1.51 -2.31; Si -2.30 -2.28 -1.04; N -0.76 -0.47 -3.28; Si 1.27 3.10 -0.66; Si -1.87 1.88 2.19; N -0.77 -2.98 1.60; H -1.17 1.01 3.15; N 3.53 -0.32 0.34"}, "cell 4": {"from_its_crystal_eV": 1.15, "charge_correction_in_that_eV": 0.9, "film's_bonds_changed": {"broken": {"Si–N": 3, "Si–H": 1}, "made": {"Si–N": 2, "Si–H": 1}}, "neighbours_Å": "N 2.00, H 2.03, N 2.06, N 2.21", "guest's_Bader_charge_e": 1.3, "cell's_moment_μB": 4.0, "guest's_Hirshfeld_moment_μB": 3.71, "highest_filled_level": {"over_the_film's_valence_edge_eV": -0.51, "share_on_the_guest": 0.72}, "lowest_empty_level": {"over_the_film's_valence_edge_eV": 1.81, "share_on_the_guest": 0.5}, "atoms_within_3.6_Å_of_the_guest_xyz": "N 1.63 1.15 -0.06; H -0.24 0.39 -1.98; N 0.65 0.07 1.95; N -1.41 -1.57 0.65; H -2.19 -1.53 -0.02; Si 2.12 1.02 1.54; N 0.96 -2.51 0.87; Si 1.00 -1.59 2.31; Si -0.59 0.83 3.01; Si -0.59 -3.09 0.44; Si -0.18 1.77 -2.67; Si 1.63 2.71 -0.57; N 0.16 2.93 -1.46; N -2.21 0.27 2.59; Si -2.39 -1.40 2.17"}}}, "+3": {"mean_from_its_crystal_eV": {"r²SCAN": 4.23, "r²SCAN+rVV10": 4.01, "PBEsol": 4.55}, "mean_from_the_free_atom_eV": {"r²SCAN": 0.74, "r²SCAN+rVV10": 0.26, "PBEsol": -0.19, "HSE06": 0.76, "DD-PBE0": 0.73}, "r²SCAN_lowest_sites": {"cell 1": {"from_its_crystal_eV": 4.72, "charge_correction_in_that_eV": 2.2, "film's_bonds_changed": "none", "neighbours_Å": "N 1.99, N 2.06, N 2.09, N 2.12, N 2.33, N 2.57", "guest's_Bader_charge_e": 1.63, "cell's_moment_μB": 3.0, "guest's_Hirshfeld_moment_μB": 2.82, "lowest_empty_level": {"over_the_film's_valence_edge_eV": 0.23, "share_on_the_guest": 0.63}, "atoms_within_3.6_Å_of_the_guest_xyz": "N -1.89 0.09 -0.64; N 1.49 -0.92 1.09; N -0.06 1.88 0.90; N 1.09 1.33 -1.24; N -0.48 -1.84 -1.35; H 0.92 -1.76 1.24; H 1.91 1.36 -0.60; N -1.54 -0.40 2.01; H -0.85 -2.55 -0.73; Si -1.59 1.46 1.81; Si -1.77 -0.90 -2.09; Si 0.27 2.83 -0.58; Si -2.64 -0.99 0.70; N 2.01 -1.20 -1.75; Si 2.69 -1.38 -0.13; Si -2.38 1.77 -0.83; Si 1.91 0.35 -2.53; Si 1.41 2.26 1.93; Si 1.70 -0.42 2.86; N 0.94 1.08 3.10; Si 0.85 -2.37 -2.32; N -1.26 2.95 -1.28"}, "cell 2": {"from_its_crystal_eV": 5.15, "charge_correction_in_that_eV": 2.21, "film's_bonds_changed": "none", "neighbours_Å": "H 1.63, N 2.04, N 2.11, N 2.16, N 2.18, N 2.65", "guest's_Bader_charge_e": 1.59, "cell's_moment_μB": 3.0, "guest's_Hirshfeld_moment_μB": 2.83, "lowest_empty_level": {"over_the_film's_valence_edge_eV": -0.29, "share_on_the_guest": 0.59}, "atoms_within_3.6_Å_of_the_guest_xyz": "H 0.81 0.05 1.41; N -1.90 0.43 -0.60; N 1.67 1.07 -0.71; N 0.54 -1.60 -1.35; N -0.29 1.91 1.01; H -2.30 1.16 -0.02; N -1.36 -2.25 0.30; H -0.96 2.43 0.43; Si 2.07 -0.71 1.75; Si 1.24 2.51 0.36; Si -2.67 -1.10 0.01; Si 1.21 1.29 -2.52; N 2.05 -2.17 0.84; Si 2.21 -2.01 -0.88; Si -1.85 0.94 -2.34; Si -0.59 -3.05 -1.06; Si 0.19 -1.20 -3.06; N -0.41 1.88 -2.68; N -1.41 -0.57 -2.98; N -1.32 -1.56 2.84"}, "cell 3": {"from_its_crystal_eV": 3.56, "charge_correction_in_that_eV": 1.68, "film's_bonds_changed": {"broken": {"Si–N": 4}, "made": {"Si–N": 4}}, "neighbours_Å": "N 1.92, N 1.97, N 2.32, N 2.38, N 2.68", "guest's_Bader_charge_e": 1.58, "cell's_moment_μB": 3.0, "guest's_Hirshfeld_moment_μB": 2.96, "lowest_empty_level": {"over_the_film's_valence_edge_eV": -0.26, "share_on_the_guest": 0.61}, "atoms_within_3.6_Å_of_the_guest_xyz": "N -1.35 0.91 -1.02; N 1.35 1.36 -0.47; N 1.36 0.09 1.88; N 1.32 -1.97 0.18; N -2.31 -1.36 0.06; Si 2.49 0.82 0.65; Si -2.81 0.25 -0.36; H -0.97 2.49 1.14; H -1.27 -0.23 -2.78; Si 1.81 -1.60 1.92; N -0.66 -2.63 -1.68; Si 0.08 -3.21 -0.21; Si -1.96 1.75 1.96; H -1.26 0.86 2.90; Si 2.64 -1.66 -1.02; Si -1.19 2.22 -2.19; Si 1.23 2.98 -0.98; N -0.83 -3.15 1.29; N 3.48 -0.47 0.01; N -3.23 0.99 1.12"}, "cell 4": {"from_its_crystal_eV": 3.5, "charge_correction_in_that_eV": 2.1, "film's_bonds_changed": {"broken": {"Si–N": 3, "Si–H": 1}, "made": {"Si–N": 2, "Si–H": 1}}, "neighbours_Å": "N 1.94, N 1.99, N 2.08, N 2.12, H 2.16", "guest's_Bader_charge_e": 1.6, "cell's_moment_μB": 3.0, "guest's_Hirshfeld_moment_μB": 2.9, "lowest_empty_level": {"over_the_film's_valence_edge_eV": -0.24, "share_on_the_guest": 0.62}, "atoms_within_3.6_Å_of_the_guest_xyz": "N 1.38 1.36 -0.15; N 0.46 0.40 1.90; N 0.71 -1.86 0.60; N -1.63 -1.27 0.51; H -0.35 0.60 -2.04; H -2.40 -1.20 -0.16; Si 0.81 -1.25 2.26; H 1.67 -2.12 0.33; Si 1.95 1.31 1.45; Si -0.76 -2.79 0.28; Si -0.82 1.14 2.96; Si 1.44 2.92 -0.71; Si -0.34 1.97 -2.80; N -2.39 0.54 2.49; Si -2.58 -1.13 2.07; N -0.02 3.15 -1.59"}}}}, "charges_with_no_value": {"+4": "In r²SCAN a hole lies in the film, or in a new bond between its anions, in most or all of the cells."}, "doubts": ["Some of these results are doubtful; see the notes after them."], "notes_on_the_results": {"doubts": ["No lower charge than the stablest was tried.", "At charge +2 in cell 4, the guest binds to or undoes a flaw of the cell's own (N with 2 bonds), which may hold some of the charge, and may be rarer in a real film.", "At charge +3 in cell 2, the film ends 0.15 eV lower in r²SCAN once the guest is taken out again, and that gain isn't counted.", "At charge +3 in cell 4, the guest binds to or undoes a flaw of the cell's own (N with 2 bonds), which may hold some of the charge, and may be rarer in a real film."]}, "run_times": ["the guest's starting places, by geometry alone, 4 runs: 10 to 11 s each on 4 vCPUs (AMD EPYC 9755).", "relaxations with a learned potential, and not DFT, 40 runs (133 atoms): 3 to 39 s each on one shared H100.", "relaxations at each charge, in r²SCAN at the searches' cutoff, in our DFT code, 4 runs (133 atoms): 235 to 259 s each on one H100.", "relaxations at each charge, in r²SCAN at the searches' cutoff, in our DFT code, 10 runs (133 atoms): 216 to 1,666 s each on 4 vCPUs (AMD EPYC 9755).", "relaxations of the film with the guest taken out, in r²SCAN at the searches' cutoff, in our DFT code, 9 runs (132 atoms): 154 to 369 s each on 4 vCPUs (AMD EPYC 9755).", "single points in r²SCAN, with the search for lower states, in our DFT code, 8 runs (132 atoms): 55 to 272 s each on 8 vCPUs (AMD EPYC 9755).", "single points in r²SCAN, then r²SCAN+rVV10, then PBEsol, with the search for lower states, in our DFT code, 20 runs (132 to 133 atoms): 40 to 394 s each on 8 vCPUs (AMD EPYC, AMD EPYC 9755).", "single points in HSE06, then DD-PBE0, with the search for lower states, in our DFT code, 4 runs (132 atoms): 13 to 18 s each on one H200.", "single points in HSE06, then DD-PBE0, with the search for lower states, in our DFT code, 16 runs (133 atoms): 25 to 39 s each on one H100.", "the free atom in r²SCAN, in our DFT code (1 atoms): 26 s on 8 vCPUs (AMD EPYC).", "the free atom in r²SCAN+rVV10, in our DFT code (1 atoms): 35 s on 8 vCPUs (AMD EPYC).", "the free atom in PBEsol, in our DFT code (1 atoms): 19 s on 8 vCPUs (AMD EPYC).", "the free atom in HSE06, in our DFT code (1 atoms): 29 s on 8 vCPUs (AMD EPYC).", "the free atom in DD-PBE0, in our DFT code (1 atoms): 39 s on 8 vCPUs (AMD EPYC 9755).", "the guest's own crystal, relaxed in r²SCAN, in our DFT code (2 atoms): 11 s on 8 vCPUs (AMD EPYC).", "the guest's own crystal, relaxed in r²SCAN+rVV10, in our DFT code (2 atoms): 11 s on 8 vCPUs (AMD EPYC).", "the guest's own crystal, relaxed in PBEsol, in our DFT code (2 atoms): 16 s on 8 vCPUs (AMD EPYC)."]}